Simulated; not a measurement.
{"formula": "Sr2TbCu2GaO7", "space_group": "Ima2", "property": "refractive index and optical absorption", "method": {"name": "r²SCAN by independent particles, moved to HSE06's gap, without excitons, local fields, phonons or spin–orbit coupling", "program": "our DFT code", "known_error": "We have no test on magnets or with 4f electrons held in the core, and in our tests on 54 other crystals with direct gaps over 1.2 eV, it missed the refractive index measured below the gap by 3% on average."}, "notes": ["The onsets share the error of HSE06's gap. In our tests on nine magnetic oxides of copper, HSE06's gap was always wider than the measured one, by 1.4 eV on average.", "Coordinates of k are in the reciprocal axes of the conventional cell.", "The remaining notes are on the crystal's structure and ground state.", "Tb is calculated as trivalent, with its 4f electrons held in the core, so their moment and levels are left out. Its PAW file is pslibrary's, regenerated with an added f projector that was set by agreement with VASP.", "Tb's filled 4f level can really lie above the anions' bands, and narrow the gap greatly.", "r²SCAN can choose the wrong magnetic order, or give one to a crystal that really has none."], "caution": "Some of these results are doubtful; see the notes after them.", "values": {"refractive_index_at_long_wavelengths": 2.11, "electronic_permittivity": 4.45, "refractive_index_at_589_nm": 2.23, "refractive_index_at_589_nm_by_polarisation": {"along a": 1.94, "along b": 2.38, "along c": 2.36}, "birefringence_at_long_wavelengths": 0.314, "birefringence_at_589_nm": 0.44, "abbe_number": 9.9, "onset_of_direct_absorption_at_1_per_μm_eV": 3.46, "onset_above_band_gap_eV": 0.69, "onset_of_direct_absorption_at_10_per_μm_eV": 3.54, "direct_absorption_at_589_nm_per_μm": 0, "efficiency_of_an_ideal_solar_cell_0.5_μm_thick_by_direct_absorption_percent": 1.1}, "structure": {"cell": {"a": 22.905, "b": 5.469, "c": 5.374}, "sites": [["Sr", "8c", 0.151, 0.0155, 0], ["Tb", "4a", 0, 0, 0.0025], ["Cu", "8c", 0.0715, 0.5007, 0.0029], ["Ga", "4b", 0.25, 0.57, 0.9603], ["O", "4b", 0.25, 0.6176, 0.6104], ["O", "8c", 0.0624, 0.2473, 0.2503], ["O", "8c", 0.0647, 0.7518, 0.7548], ["O", "8c", 0.1761, 0.042, 0.5244]], "relaxed_in": "r²SCAN", "starting_structure": "a calculated one from the Materials Project"}, "ground_state": {"method": "r²SCAN", "program": "our DFT code", "energy_above_hull_meV_per_atom": 0, "magnetic_order_without_4f_moments": "antiferromagnetic"}, "notes_on_the_results": {"notes": ["Every transition is moved up by 2.26 eV, which makes the least direct gap 3.46 eV, as in HSE06. The band gap in HSE06 is 2.77 eV, and without phonons nothing is absorbed between the two.", "The transition across r²SCAN's least direct gap, at the zone-boundary point k = (0, 0.5, 0.5), is weak: its Kane energy 2|p|²/m is 0.06 eV, as a mean over polarisations (0.19 along a, 0.00 along b and 0.00 along c). No transition at that point up to 3.0 eV higher has a mean Kane energy of 1 eV. But absorption is strong just above that gap, so the transition across the least direct gap doesn't describe the edge.", "The polarisations' onsets lie close together: their spread, from where one reaches 1 per μm to where all do, is 0.01 eV.", "Up to 10 eV, the mean ε₂, smoothed, has peaks of 11 at 3.7 eV and 2.4 at 7.5 eV.", "Sunlight (AM1.5G) offers 3.3 mA/cm² above the band gap of 2.77 eV, of which a film 500 nm thick on a mirror, with no reflection at its front, absorbs 0.5 by direct transitions. With only the radiative loss of a perfect absorber with that gap, a film's efficiency would be 1.1%. With so indirect a gap a real film also absorbs with a phonon's help, as silicon does, and could be far more efficient. That is as uncertain as the absorption near the edge.", "The shift exceeds the gap that it corrects, so the strength of the absorption near the edge is uncertain. Where that absorption is strong, the index is uncertain too, even at long wavelengths. In a magnet one shift for all transitions is crude, and those within an ion's own shell, which colour many such crystals, are missing. The 4f electrons of Tb are held in the core, so every transition from or to them is missing, and the real crystal can absorb light below these onsets.", "The remaining notes are on the crystal's structure and ground state.", "Without a U, the gap in r²SCAN of a compound with moments on an open d shell can be several times too narrow."]}, "run_times": {"this_property": ["Our DFT code, HSE06 single point with band energies (26 atoms, 25 k-points, bands at 7 k-points, spin-polarised): 26 min on 16 vCPUs (AMD EPYC).", "Our DFT code, r²SCAN single point with independent-particle optics, 2 runs (26 atoms, 147 k-points, spin-polarised): 2.5 min (1 k-point for the optics, 63 empty bands) and 65 min (105 empty bands) on 16 vCPUs (AMD EPYC).", "Together these used 25 vCPU-hours."]}}